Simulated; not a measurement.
{"formula": "YZr2Ni9", "space_group": "P4/mmm", "property": "Bader charges", "method": {"name": "r²SCAN, with Bader's analysis of the density", "program": "our DFT code", "known_error": "In our tests on over 100 crystals, our DFT code's and VASP's mean charges of an element differed by 0.01 e in the median, and by about 0.3 e at most, in perchlorates, where our DFT code's match a calculation with all the electrons."}, "notes": ["Sites are numbered by element in the order of the structure's list, and are given only where an element's atoms differ by 0.05 e or more.", "A Bader charge is not an oxidation state: in a salt it's usually smaller, and in an alloy it also counts how the atoms share the space.", "Our own script averages the atoms' charges, and gives any maximum of the density on a bond between two like atoms of a non-metal or metalloid to those atoms.", "Electrons between the atoms, as in an electride, count as an atom's unless the density has a maximum there."], "caution": "The crystal's structure or ground state is in some doubt; see the notes after the results.", "structure": {"cell": {"a": 3.746, "c": 11.261}, "sites": [["Y", "1a", 0, 0, 0], ["Zr", "2g", 0, 0, 0.3352], ["Ni", "1c", 0.5, 0.5, 0], ["Ni", "2e", 0, 0.5, 0.5], ["Ni", "2h", 0.5, 0.5, 0.338], ["Ni", "4i", 0, 0.5, 0.1759]], "relaxed_in": "r²SCAN", "starting_structure": "a guess, made by putting other elements into a known structure and scaling its cell"}, "values": {"mean_charges_e": {"Y": 1.5, "Zr": 1.56, "Ni": -0.51}, "charges_of_unlike_sites_e": {"Ni1": -0.55, "Ni2": -0.52, "Ni3": -0.49, "Ni4": -0.51}, "mean_basin_volumes_Å3": {"Y": 12.7, "Zr": 12.1, "Ni": 13.5}}, "ground_state": {"method": "r²SCAN", "program": "our DFT code", "energy_above_hull_meV_per_atom": 75, "magnetic_order": "none"}, "notes_on_the_results": {"notes": ["The remaining notes are on the crystal's structure and ground state.", "Another structure of this formula, one from Alexandria in space group R-3m, lies 51 meV per atom below the crystal."]}, "run_times": {"this_property": ["Our DFT code, r²SCAN single point with Bader charges (12 atoms, 588 k-points): 53 s on 4 vCPUs (Intel Xeon)."]}}